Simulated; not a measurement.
{"material": "amorphous SiO₂/largely crystalline HfO₂ with an oxide layer of 75% Lu and 25% Ba", "family": "dipole layers between amorphous silica and largely crystalline hafnia", "design": {"dopant": "Lu", "codopant": "Ba", "share": 25}, "added_cations_1e14_per_cm2": {"Ba": 1.81, "Lu": 5.44}, "method": "Learned potentials made this structure. NEP89 quenched the two films, and PET-MAD relaxed them, and then, with every mass set to 25 u, melted the middle of the stack at 5000 K, held it at 3200 K for 4.5 ps, cooled it to 1400 K in 9 ps and then to 100 K, and relaxed it. r²SCAN at 500 eV (PAW, Γ point, dipole correction) then relaxed it for up to 12 steps, towards 0.12 eV/Å. Atoms tagged 0 stayed where the potentials put them, and those tagged 2 moved as one body. The undoped stacks' and crystalline oxides' values were calculated beforehand in the DFT code, with the same PAW files. A threshold shift is the vacuum step of a blank, which is the same stack with a layer of HfO₂, less this stack's.", "check_against_measurements": "This method missed its check: for six elements, differences between mean shifts were 0.32 V off, where 0.25 was allowed and predicting no change gives 0.44. That supports a large change's direction, and not its size. The other quantities are unchecked. No measured shift was compared for Ba. No measured shift was compared for Lu.", "limits": "There is no silicon channel, gate metal or fixed charge, and the layer was put at the interface by hand. The potentials have no explicit long-range electrostatics. PET-MAD's energies favour large dipoles more than r²SCAN's do, so it probably exaggerates differences between layers. The slab's free faces can set its gap. The melt's height is fixed by an assumed volume for each oxide, which the added thickness mostly repeats.", "note": "This is one small glass. Its step scatters from glass to glass by 0.6 to 1.2 V, depending on the layer, so only the mean of many is a prediction. A state's shares are as the DFT code divides it among the atoms, and another division would give other shares.", "zero_of_the_shifts": "The blank only adds HfO₂ to HfO₂, which should shift nothing, yet its vacuum step lies 0.26 ± 0.05 V from that of the stack with no layer, for an unknown cause. So the zero of these shifts is unsure by about that much, and those from the blank were mostly more negative than the measured ones.", "threshold_shift_of_all_cells_V": {"mean": -0.548, "standard_error": 0.073, "cells": 128, "mean_from_the_stack_with_no_layer": -0.284}, "r2SCAN": {"vacuum_step_hafnia_less_silica_eV": -1.077, "slab_gap_eV": 4.372, "highest_filled_state_shares": {"Si": 0.01, "O": 0.88, "Hf": 0.02, "Lu": 0.09, "Ba": 0.0}, "lowest_empty_state_shares": {"Si": 0.0, "O": 0.4, "Hf": 0.6, "Lu": 0.0, "Ba": 0.0}, "threshold_shift_V": -0.945, "largest_force_left_eV_per_angstrom": 0.422, "dopants": {"Ba": {"effective_coordination_number": 6.03, "oxygen_bond_angstrom": 2.718, "share_of_its_oxygens_on_Si": 1.0, "share_of_its_oxygens_on_Hf": 0.23}, "Lu": {"effective_coordination_number": 5.01, "oxygen_bond_angstrom": 2.19, "share_of_its_oxygens_on_Si": 0.67, "share_of_its_oxygens_on_Hf": 0.38}}, "Si_O_Si_bridges": 35, "oxygens_on_one_Si": 26, "O_O_bonds": 0}, "structure_from_the_learned_potentials": {"cell_angstrom": [10.5, 10.5, 29.0], "elements": "Si O Si O Si O Si Si O O O Si O Si O O O Si O O O O Si O Si O O O O Si O O O O O O Si Si Si Si Si O O O O O Si O O O O O O O O O Si O O O Si Si O O O Si O Si O O Si Si O O Hf Hf O O Hf O Hf O O O O Hf Hf O Hf O Hf O O Hf O O O O O Hf O Hf O O O O Hf O O O O Hf O O Hf O O Hf Hf O O Hf O Hf Hf O Hf O O O Hf O O O Hf O O O O O O Hf Hf O Lu Lu O Lu O O O O O Ba O O O O Ba Lu O Lu Lu", "tags": "0101000011111101111111011001100100101110100001111000001000010100110100101212211221211221122211122111212111112212111122111222121212212212221212221111111111111111111", "positions_angstrom": [[3.743, 9.258, 7.142], [5.556, 2.917, 10.881], [0.996, 9.025, 6.301], [3.54, 1.346, 10.394], [5.669, 6.847, 7.308], [3.729, 0.395, 7.356], [1.188, 6.043, 5.981], [9.689, 3.949, 5.75], [0.588, 10.356, 16.8], [8.808, 0.436, 15.904], [6.97, 4.254, 12.668], [8.714, 1.325, 9.217], [1.652, 7.397, 10.193], [1.687, 1.891, 13.699], [6.398, 7.084, 8.733], [5.612, 9.226, 11.492], [4.831, 5.424, 11.559], [7.563, 3.968, 16.446], [0.398, 4.561, 9.712], [8.502, 0.341, 10.474], [10.324, 2.237, 18.111], [10.128, 3.931, 12.044], [3.985, 4.706, 6.103], [2.101, 0.784, 12.54], [9.552, 9.796, 16.799], [5.349, 4.508, 5.177], [6.988, 3.467, 7.011], [8.995, 2.779, 9.917], [2.401, 5.828, 13.271], [10.188, 5.199, 8.416], [9.614, 4.097, 7.377], [0.898, 2.027, 10.604], [8.946, 6.193, 8.7], [3.477, 3.138, 6.341], [0.061, 1.79, 13.832], [4.702, 2.614, 8.423], [6.105, 4.463, 11.327], [6.895, 8.264, 11.841], [4.167, 2.798, 9.937], [4.295, 1.884, 7.038], [10.366, 3.31, 10.618], [2.595, 9.152, 5.993], [4.532, 5.652, 7.353], [8.241, 4.316, 5.044], [0.747, 9.041, 7.911], [3.115, 3.951, 10.141], [2.09, 4.667, 14.348], [7.839, 7.484, 10.788], [3.305, 4.385, 15.428], [8.18, 1.117, 6.006], [0.695, 7.567, 5.634], [9.844, 1.242, 8.016], [0.072, 10.287, 5.812], [0.232, 5.026, 5.164], [1.588, 10.019, 10.256], [2.716, 5.594, 5.578], [6.854, 4.629, 5.859], [5.634, 1.477, 6.226], [7.288, 1.22, 8.417], [7.092, 4.999, 10.148], [9.772, 1.103, 6.364], [2.068, 0.938, 10.887], [5.046, 8.304, 6.806], [3.22, 8.6, 8.535], [6.28, 3.217, 15.759], [7.597, 6.412, 9.576], [6.85, 6.189, 6.369], [1.745, 8.682, 9.237], [0.929, 5.877, 7.592], [10.278, 2.436, 5.566], [3.745, 7.816, 16.445], [7.044, 1.832, 6.921], [5.44, 0.52, 13.674], [2.966, 3.042, 21.943], [5.448, 9.066, 13.872], [1.717, 6.534, 23.529], [5.82, 4.789, 23.953], [7.471, 5.584, 16.051], [2.074, 7.298, 19.949], [0.57, 4.785, 23.956], [1.718, 3.036, 23.529], [4.041, 8.191, 14.887], [8.215, 3.036, 21.943], [4.286, 4.618, 20.326], [4.565, 1.585, 20.202], [9.629, 8.284, 22.425], [6.967, 3.037, 23.53], [1.523, 9.098, 19.549], [2.961, 2.823, 19.672], [0.573, 8.285, 23.949], [4.38, 8.288, 22.425], [5.494, 10.038, 22.14], [7.84, 1.555, 13.281], [0.861, 0.398, 18.958], [2.813, 1.189, 18.199], [0.572, 1.287, 23.952], [8.214, 6.54, 21.943], [9.473, 4.688, 20.269], [1.51, 1.715, 20.263], [5.982, 3.282, 19.775], [3.013, 4.79, 23.901], [8.47, 6.407, 19.868], [0.243, 6.533, 22.14], [8.83, 3.313, 15.645], [4.249, 7.866, 20.208], [4.85, 3.32, 18.246], [7.989, 10.164, 19.887], [9.042, 8.268, 20.342], [0.245, 3.037, 22.139], [2.964, 10.036, 21.941], [6.692, 5.247, 19.98], [9.63, 4.785, 22.426], [2.217, 3.743, 17.985], [0.835, 4.706, 15.425], [1.58, 5.491, 17.302], [7.154, 7.198, 18.536], [8.264, 1.29, 23.901], [1.716, 10.035, 23.526], [7.243, 7.503, 16.587], [3.106, 6.223, 18.634], [2.182, 1.672, 15.227], [9.63, 1.287, 22.425], [5.822, 1.287, 23.955], [6.966, 6.538, 23.528], [4.579, 0.05, 18.377], [3.014, 8.287, 23.9], [5.071, 6.401, 19.176], [3.014, 1.288, 23.894], [6.28, 9.762, 19.068], [8.261, 4.788, 23.898], [4.38, 4.788, 22.426], [7.322, 1.747, 19.655], [8.265, 8.287, 23.901], [8.214, 10.038, 21.944], [9.081, 2.836, 19.472], [5.493, 3.037, 22.141], [2.964, 6.537, 21.943], [5.822, 8.29, 23.952], [3.703, 9.042, 17.477], [0.241, 10.036, 22.139], [7.686, 9.398, 12.714], [4.382, 1.287, 22.424], [6.968, 10.037, 23.53], [5.493, 6.539, 22.138], [3.74, 2.593, 16.549], [6.624, 0.746, 11.786], [7.777, 3.744, 18.063], [0.045, 1.921, 16.034], [5.208, 0.912, 16.769], [9.613, 1.044, 20.331], [6.572, 9.078, 15.504], [6.307, 7.362, 13.063], [2.365, 7.007, 16.331], [9.982, 10.074, 12.452], [9.088, 8.286, 16.451], [2.142, 3.376, 13.277], [9.272, 10.038, 18.384], [0.564, 6.366, 18.838], [5.237, 5.412, 14.248], [2.709, 5.727, 11.158], [5.091, 6.931, 16.997], [6.83, 1.091, 15.255], [8.754, 3.376, 13.46]]}, "structure_after_r2SCAN": {"cell_angstrom": [10.5, 10.5, 29.0], "elements": "Si O Si O Si O Si Si O O O Si O Si O O O Si O O O O Si O Si O O O O Si O O O O O O Si Si Si Si Si O O O O O Si O O O O O O O O O Si O O O Si Si O O O Si O Si O O Si Si O O Hf Hf O O Hf O Hf O O O O Hf Hf O Hf O Hf O O Hf O O O O O Hf O Hf O O O O Hf O O O O Hf O O Hf O O Hf Hf O O Hf O Hf Hf O Hf O O O Hf O O O Hf O O O O O O Hf Hf O Lu Lu O Lu O O O O O Ba O O O O Ba Lu O Lu Lu", "tags": "0101000011111101111111011001100100101110100001111000001000010100110100101212211221211221122211122111212111112212111122111222121212212212221212221111111111111111111", "positions_angstrom": [[3.743, 9.258, 7.142], [5.463, 2.911, 10.871], [0.996, 9.025, 6.301], [3.487, 1.3, 10.398], [5.669, 6.847, 7.308], [3.729, 0.395, 7.356], [1.188, 6.043, 5.981], [9.689, 3.949, 5.75], [0.052, 9.968, 16.554], [8.312, 0.22, 15.686], [6.972, 4.329, 12.484], [8.724, 1.28, 9.22], [1.507, 7.478, 10.192], [1.358, 1.646, 13.549], [6.398, 7.084, 8.733], [5.581, 8.722, 11.666], [4.845, 5.464, 11.357], [7.271, 3.828, 16.182], [0.388, 4.552, 9.706], [8.61, 0.189, 10.39], [9.722, 1.826, 17.882], [10.091, 3.934, 12.027], [3.985, 4.706, 6.103], [1.874, 0.542, 12.43], [8.994, 9.484, 16.489], [5.349, 4.508, 5.177], [6.988, 3.467, 7.011], [8.961, 2.725, 9.953], [2.192, 5.573, 12.927], [10.188, 5.199, 8.416], [9.614, 4.097, 7.377], [0.889, 2.049, 10.519], [8.946, 6.193, 8.7], [3.477, 3.138, 6.341], [-0.26, 1.579, 13.588], [4.702, 2.614, 8.423], [6.091, 4.425, 11.158], [6.923, 7.91, 12.14], [4.126, 2.74, 9.928], [4.295, 1.884, 7.038], [10.34, 3.295, 10.62], [2.595, 9.152, 5.993], [4.532, 5.652, 7.353], [8.241, 4.316, 5.044], [0.747, 9.041, 7.911], [3.045, 3.882, 10.034], [1.71, 4.443, 13.981], [7.75, 7.082, 10.994], [2.79, 4.25, 15.236], [8.18, 1.117, 6.006], [0.695, 7.567, 5.634], [9.844, 1.242, 8.016], [0.072, 10.287, 5.812], [0.232, 5.026, 5.164], [1.544, 10.047, 10.12], [2.716, 5.594, 5.578], [6.854, 4.629, 5.859], [5.634, 1.477, 6.226], [7.288, 1.22, 8.417], [7.006, 4.831, 9.875], [9.772, 1.103, 6.364], [1.989, 0.929, 10.835], [5.046, 8.304, 6.806], [3.22, 8.6, 8.535], [5.996, 3.0, 15.58], [7.553, 6.3, 9.559], [6.85, 6.189, 6.369], [1.736, 8.706, 9.186], [0.929, 5.877, 7.592], [10.278, 2.436, 5.566], [3.071, 7.595, 15.876], [7.044, 1.832, 6.921], [5.142, 0.298, 13.378], [2.203, 2.704, 21.614], [4.926, 8.906, 13.677], [0.954, 6.196, 23.2], [5.057, 4.45, 23.624], [7.107, 5.353, 15.593], [1.555, 6.872, 19.496], [-0.192, 4.446, 23.626], [0.955, 2.698, 23.2], [3.254, 8.201, 14.358], [7.452, 2.697, 21.614], [3.412, 4.248, 20.023], [3.872, 1.392, 19.77], [8.866, 7.946, 22.096], [6.204, 2.698, 23.2], [0.928, 8.683, 19.236], [2.123, 2.49, 19.422], [-0.19, 7.946, 23.62], [3.617, 7.95, 22.096], [4.732, 9.7, 21.81], [7.444, 1.553, 13.226], [0.191, -0.022, 18.711], [2.142, 0.89, 17.967], [-0.19, 0.948, 23.623], [7.451, 6.201, 21.613], [8.822, 4.415, 19.999], [0.754, 1.322, 20.049], [5.259, 2.974, 19.504], [2.251, 4.452, 23.572], [7.654, 5.993, 19.48], [-0.52, 6.194, 21.81], [8.588, 3.121, 15.517], [3.623, 7.286, 19.724], [4.479, 3.7, 17.833], [7.328, 9.786, 19.54], [8.194, 7.889, 19.963], [-0.518, 2.698, 21.81], [2.201, 9.697, 21.612], [5.939, 4.909, 19.788], [8.867, 4.446, 22.097], [1.565, 3.403, 17.637], [0.342, 4.497, 14.869], [1.016, 5.209, 16.805], [6.418, 6.709, 17.99], [7.502, 0.952, 23.572], [0.953, 9.696, 23.197], [6.626, 7.265, 16.029], [2.524, 5.877, 18.004], [1.79, 1.417, 15.087], [8.867, 0.949, 22.096], [5.059, 0.948, 23.625], [6.203, 6.199, 23.199], [3.89, -0.279, 18.003], [2.252, 7.948, 23.57], [4.44, 5.837, 18.553], [2.251, 0.95, 23.565], [5.566, 9.509, 18.814], [7.498, 4.449, 23.568], [3.617, 4.45, 22.097], [6.664, 1.588, 19.121], [7.502, 7.949, 23.572], [7.451, 9.7, 21.615], [8.47, 2.561, 19.167], [4.731, 2.699, 21.812], [2.202, 6.199, 21.613], [5.06, 7.951, 23.623], [3.102, 8.752, 16.998], [-0.522, 9.697, 21.81], [7.869, 9.135, 12.599], [3.619, 0.948, 22.094], [6.205, 9.699, 23.201], [4.73, 6.2, 21.809], [3.206, 2.495, 16.424], [6.78, 0.378, 11.746], [7.531, 3.859, 17.797], [-0.381, 1.563, 15.825], [4.62, 0.837, 16.61], [8.839, 0.699, 20.025], [5.898, 9.081, 15.394], [6.332, 7.238, 13.526], [1.678, 6.803, 15.797], [10.256, 9.128, 12.051], [8.47, 8.032, 16.034], [1.961, 3.067, 13.075], [8.673, 9.648, 18.08], [0.045, 5.974, 18.378], [4.924, 4.948, 14.016], [2.722, 5.71, 10.913], [4.454, 6.682, 16.235], [6.35, 0.9, 15.078], [8.628, 3.266, 13.348]]}, "run_times": ["melt and quench of 2 cells with the learned potential PET-MAD, 64 runs (163 atoms): 1,997 to 6,034 s each on 4 vCPUs (AMD EPYC, Intel Xeon).", "r²SCAN relaxation, 128 runs (163 atoms): 150 to 2,032 s each on 16 vCPUs (AMD EPYC, Intel Xeon).", "HSE06 single point, 4 runs (163 atoms): 460 to 1,134 s each on 16 vCPUs (AMD EPYC, Intel Xeon)."]}